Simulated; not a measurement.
{"formula": "Na10Co4O9", "space_group": "P-1", "property": "Bader charges", "method": {"name": "r²SCAN+U (U = 2.3 eV on Co), with Bader's analysis of the density", "program": "our DFT code", "known_error": "In our tests on over 100 crystals, our DFT code's and VASP's mean charges of an element differed by 0.01 e in the median, and by about 0.3 e at most, in perchlorates, where our DFT code's match a calculation with all the electrons."}, "notes": ["Sites are numbered by element in the order of the structure's list, and are given only where an element's atoms differ by 0.05 e or more.", "A Bader charge is not an oxidation state: in a salt it's usually smaller, and in an alloy it also counts how the atoms share the space.", "Our own script averages the atoms' charges, and gives any maximum of the density on a bond between two like atoms of a non-metal or metalloid to those atoms.", "The remaining notes are on the crystal's structure and ground state.", "In our tests on oxides, the gap in r²SCAN with a U missed measured ones by 0.5 eV on average, and was about as often too wide as too narrow.", "r²SCAN+U can choose the wrong magnetic order, or give one to a crystal that really has none."], "caution": "The crystal's structure or ground state is in some doubt; see the notes after the results.", "structure": {"cell": {"a": 8.343, "b": 8.37, "c": 11.277, "alpha": 86.58, "beta": 70.67, "gamma": 61.1}, "sites": [["Na", "2i", 0.0103, 0.1287, 0.355], ["Na", "2i", 0.1107, 0.7187, 0.8747], ["Na", "2i", 0.1401, 0.1744, 0.6169], ["Na", "2i", 0.1535, 0.3865, 0.3862], ["Na", "2i", 0.1739, 0.8434, 0.1296], ["Na", "2i", 0.2585, 0.4728, 0.6181], ["Na", "2i", 0.3451, 0.0818, 0.1273], ["Na", "2i", 0.3777, 0.3331, 0.864], ["Na", "2i", 0.4774, 0.9246, 0.3775], ["Na", "2i", 0.4974, 0.3856, 0.1083], ["Co", "2i", 0.0619, 0.5374, 0.1417], ["Co", "2i", 0.2419, 0.0368, 0.8502], ["Co", "2i", 0.2955, 0.6806, 0.3589], ["Co", "2i", 0.4214, 0.7496, 0.6477], ["O", "2i", 0.0592, 0.3427, 0.2252], ["O", "2i", 0.092, 0.667, 0.4734], ["O", "2i", 0.1582, 0.9368, 0.7468], ["O", "2i", 0.2038, 0.2575, 0.7807], ["O", "2i", 0.2536, 0.5667, 0.0253], ["O", "2i", 0.3112, 0.8712, 0.2729], ["O", "2i", 0.3577, 0.9246, 0.9625], ["O", "2i", 0.3954, 0.21, 0.4673], ["O", "2i", 0.4423, 0.532, 0.7154]], "relaxed_in": "r²SCAN+U (U = 2.3 eV on Co)", "starting_structure": "a measured one from the Crystallography Open Database"}, "values": {"mean_charges_e": {"Na": 0.85, "Co": 1.03, "O": -1.4}, "charges_of_unlike_sites_e": {"O1": -1.43, "O2": -1.42, "O3": -1.38, "O4": -1.37, "O5": -1.42, "O6": -1.44, "O7": -1.4, "O8": -1.4, "O9": -1.37}, "mean_basin_volumes_Å3": {"Na": 8.9, "Co": 16.8, "O": 18.5}}, "ground_state": {"method": "r²SCAN+U", "program": "our DFT code", "energy_above_hull_meV_per_atom": 0, "magnetic_order": "antiferromagnetic"}, "notes_on_the_results": {"notes": ["The remaining notes are on the crystal's structure and ground state.", "The lowest calculated mixture of competing phases rests on the fitted energy of Co, with which that metal's compounds are usually off by 0.1 eV for each of its atoms, and seldom by over 0.3. Alloys and other metal-rich compounds of Co are left out in r²SCAN+U, and one of them might lower the mixture."]}, "run_times": {"this_property": ["Our DFT code, r²SCAN+U single point with Bader charges (92 atoms, 40 k-points, spin-polarised): 5.0 min on 32 vCPUs (AMD EPYC)."]}}